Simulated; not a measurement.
{"material": "Al0.75Sc0.25N with La on 16.7% of the cation sites, as a (0001) film at 0% biaxial strain", "series": ["Wurtzites with 8 La on cation sites, in a cell of 48 formula units, as a film at 0% strain: the host changes", "Al0.75Sc0.25N with 8 X on cation sites, in a cell of 48 formula units, as a film at 0% strain: the element X changes", "Al0.75Sc0.25N with n La on cation sites, in a cell of 48 formula units, as a film at 0% strain: the number n changes", "Al0.75Sc0.25N with 8 La on cation sites, in a cell of 48 formula units, as a film: the strain changes"], "method": "Plane-wave PAW DFT in our DFT code, with static nuclei, in a neutral periodic cell of 48 formula units, Al28Sc12La8N48. Structures were searched with the learned potential PET-MAD, which also proposed the steps, and relaxed on r²SCAN+rVV10's forces at the k-point (¼, ¼, ¼). Values in r²SCAN, PBEsol and LDA are each relaxed again in that functional, on its own lattice, and HSE06's are single points on the r²SCAN+rVV10 structures. Energies, gaps and charges are taken on four k-points that include Γ, after a search for lower electronic states, which also tries spin in the main method, and in the others if the gap is narrow. A gap is between the last filled and the first empty level there, a defect's included. The smooth cutoff is centred at 570 eV, or 510 eV in HSE06. The film is a bulk cell with no surfaces, whose plane is held at this strain from the same composition's stress-free wurtzite phase (positive is tensile). Its height is free. The cations are in one fixed quasi-random arrangement. Coordinations are Hoppe's effective ones, with their weighted bond lengths. The layered structure is the wurtzite's own cell, relaxed with each column's mean buckling held at zero, so it needn't be a minimum. Two cells' levels are lined up by the mean electrostatic potential at their N atoms. There is no vibrational, surface or interface energy.", "known_errors": ["The checks against measurements give mean differences, for r²SCAN+rVV10 unless another method is named. Our marks were set beforehand. A value's is in brackets, and changes between compositions or stresses have to be within 50% of their size, with 80% going the right way.", "The lattice constant a, against AlScN and GaScN films: 0.8% off on 13 values (mark 1%); the changes are 31% off; 9 of 9 go the right way. This met our marks.", "The ratio c/a, against AlScN, AlBN, GaScN and ZnMgO films: 0.9% off on 20 values (mark 1.5%); the changes are 33% off; 12 of 12 go the right way. This met our marks.", "The HSE06 gap, against AlScN, AlBN, AlYN and ZnMgO films: 12% off on 13 values (mark 10%); the changes are 39% off; 7 of 8 go the right way. This missed our marks.", "The dopant's share past which rock salt is lower than wurtzite, against where it first appears in films: 33% off on 4 values (mark 25%). This missed our marks. It's 49% against 35 to 40% in AlScN, 37% against 58% in ZnMgO, and 19% against 30% in AlCrN.", "Other dopants weren't checked, nor the effects of vacancies or strain.", "VASP's r²SCAN+rVV10 differs by 1% on 7 energies (of 339 meV per formula unit on average).", "In undoped crystals, on 33 energies (of 350 meV per formula unit on average), the differences from the RPA are 3% for r²SCAN+rVV10, 5% for r²SCAN, 9% for PBEsol, 6% for LDA and 4% for HSE06.", "A doped cell's stress-free phases are searched twice, the second time harder. So a lower form may remain.", "Another quasi-random arrangement of the dopants changed 36 energies between phases by 5% on average, and 27 meV per formula unit at most."], "energy_over_the_wurtzite_phase_meV_per_formula_unit": {"layered hexagonal (held flat)": {"r²SCAN+rVV10": 308.3, "r²SCAN": 308.1, "PBEsol": 271.1, "LDA": 275.1, "HSE06": 308.1, "methods_agree_on_the_sign": "yes"}}, "lowest_of_these": {"r²SCAN+rVV10": "wurtzite", "r²SCAN": "wurtzite", "PBEsol": "wurtzite", "LDA": "wurtzite", "HSE06": "wurtzite"}, "changes": {"from": "Al0.75Sc0.25N with La on 16.7% of the cation sites, stress-free", "the layered hexagonal (held flat) phase's energy over the wurtzite phase's, in meV per formula unit": {"r²SCAN+rVV10": 126.5, "r²SCAN": 119.4, "PBEsol": 131.6, "LDA": 137.6, "HSE06": 130.6, "methods_agree_on_the_sign": "yes"}, "the wurtzite phase's gap, in eV": {"r²SCAN+rVV10": 0.0, "r²SCAN": 0.0, "PBEsol": 0.0, "LDA": 0.0, "HSE06": 0.0, "methods_agree_on_the_sign": "too close to tell"}, "the wurtzite phase's last filled and first empty levels, in eV": {"HSE06": [0.0, 0.0]}}, "phases": {"wurtzite": {"search": "PET-MAD relaxed 17 starts, of which 17 kept this phase, and r²SCAN+rVV10 refined 1.", "r²SCAN+rVV10": {"a_A": 3.364, "c_A": 5.207, "c_over_a": 1.548, "mean_u": 0.3928, "least_and_most_buckling_of_a_column_A": [0.22, 0.75], "volume_per_cation_site_A3": 25.51, "by_element": {"Al": {"coordination": 3.9, "bond_A": 1.923, "bader_charge_e": 2.48}, "La": {"coordination": 4.1, "bond_A": 2.344, "bader_charge_e": 1.8}, "Sc": {"coordination": 4.0, "bond_A": 2.107, "bader_charge_e": 1.88}, "N": {"coordination": 3.4, "bond_A": 1.971, "bader_charge_e": -2.21}}, "mean_stress_in_the_plane_GPa": 0.0}, "r²SCAN": {"a_A": 3.37, "c_A": 5.22}, "PBEsol": {"a_A": 3.367, "c_A": 5.181}, "LDA": {"a_A": 3.34, "c_A": 5.134}, "gap_eV": {"r²SCAN+rVV10": 2.5, "r²SCAN": 2.54, "PBEsol": 2.08, "LDA": 2.11, "HSE06": 3.28}}, "layered hexagonal (held flat)": {"r²SCAN+rVV10": {"a_A": 3.364, "c_A": 4.958, "c_over_a": 1.474, "mean_u": 0.5, "least_and_most_buckling_of_a_column_A": [0.0, 0.0], "volume_per_cation_site_A3": 24.29, "by_element": {"Al": {"coordination": 3.5, "bond_A": 1.871, "bader_charge_e": 2.48}, "La": {"coordination": 3.8, "bond_A": 2.31, "bader_charge_e": 1.77}, "Sc": {"coordination": 4.0, "bond_A": 2.068, "bader_charge_e": 1.85}, "N": {"coordination": 3.1, "bond_A": 1.921, "bader_charge_e": -2.21}}, "mean_stress_in_the_plane_GPa": -14.4}, "r²SCAN": {"a_A": 3.37, "c_A": 5.035}, "PBEsol": {"a_A": 3.367, "c_A": 4.833}, "LDA": {"a_A": 3.34, "c_A": 4.764}, "gap_eV": {"r²SCAN+rVV10": 1.91, "r²SCAN": 2.0, "PBEsol": 1.42, "LDA": 1.37, "HSE06": 2.57}, "last_filled_and_first_empty_levels'_shifts_from_the_wurtzite_phase_eV": {"HSE06": [0.37, -0.34]}}}, "r²SCAN+rVV10_structure_of_the_wurtzite_phase": {"cell_A": [[10.091, 0.0, 0.0], [0.0, 11.652, 0.0], [0.0, 0.0, 10.415]], "fractional_positions": {"Al": "0.0039 0.0020 0.0053; 0.1630 0.2410 0.0214; 0.9944 0.1552 0.2484; 0.1691 0.4131 0.2296; 0.9957 0.0016 0.4979; 0.9974 0.1474 0.7534; 0.0029 0.4884 0.0209; 0.1649 0.9287 0.2546; 0.0101 0.5130 0.5048; 0.1587 0.7612 0.5157; 0.0000 0.6766 0.7607; 0.1583 0.9218 0.7493; 0.3483 0.1638 0.2527; 0.5009 0.4050 0.2641; 0.5163 0.2484 0.4921; 0.3374 0.4969 0.0217; 0.4942 0.7566 0.0120; 0.5018 0.9249 0.2491; 0.4843 0.7524 0.4921; 0.4894 0.9178 0.7602; 0.8492 0.2387 0.0057; 0.6693 0.1705 0.2412; 0.8359 0.2416 0.4949; 0.6740 0.1565 0.7598; 0.8340 0.7612 0.0142; 0.8334 0.9332 0.2432; 0.6553 0.4926 0.4887; 0.8465 0.9205 0.7737", "La": "0.1703 0.2532 0.4780; 0.1759 0.4194 0.7772; 0.0142 0.6733 0.2457; 0.6646 0.0183 0.5088; 0.8423 0.3986 0.7309; 0.6682 0.4858 0.0006; 0.8176 0.7539 0.5020; 0.6569 0.6748 0.7622", "Sc": "0.1685 0.7556 0.9790; 0.3204 0.9945 0.0089; 0.4918 0.2491 0.9944; 0.3352 0.9869 0.4867; 0.3302 0.1556 0.7492; 0.4927 0.4055 0.7171; 0.3349 0.6846 0.2426; 0.3343 0.5169 0.4699; 0.3339 0.6752 0.7373; 0.6673 0.9985 0.9832; 0.8375 0.3968 0.2641; 0.6546 0.6725 0.2353", "N": "0.0061 0.0019 0.1885; 0.1696 0.2388 0.2109; 0.9775 0.1538 0.4291; 0.1554 0.4445 0.4197; 0.9975 0.9945 0.6891; 0.1497 0.2290 0.7042; 0.0036 0.1599 0.9459; 0.1728 0.4118 0.0076; 0.0009 0.4804 0.1973; 0.1887 0.7871 0.1703; 0.0158 0.6698 0.4675; 0.1469 0.9159 0.4407; 0.0091 0.5305 0.6867; 0.1554 0.7624 0.7086; 0.9873 0.6539 0.9589; 0.1500 0.9275 0.9296; 0.3332 0.0054 0.2141; 0.5015 0.2509 0.1949; 0.3751 0.1567 0.4350; 0.5014 0.4032 0.4479; 0.3281 0.9871 0.6968; 0.5203 0.2249 0.6795; 0.3166 0.1659 0.9529; 0.4605 0.4120 0.9220; 0.3456 0.4937 0.2084; 0.4948 0.7734 0.1886; 0.3155 0.6961 0.4478; 0.5008 0.8996 0.4260; 0.3409 0.5126 0.6662; 0.4872 0.7777 0.6724; 0.3492 0.6553 0.9535; 0.4849 0.9041 0.9405; 0.6613 0.0095 0.1991; 0.8385 0.2275 0.1852; 0.6768 0.2022 0.4181; 0.8459 0.4154 0.4700; 0.6670 0.9903 0.7505; 0.8325 0.2006 0.6736; 0.6820 0.1819 0.9389; 0.8705 0.3942 0.9604; 0.6605 0.4835 0.2208; 0.8214 0.7759 0.1985; 0.6193 0.6475 0.4395; 0.8491 0.9332 0.4224; 0.6552 0.4932 0.6723; 0.8535 0.7678 0.7279; 0.6656 0.6893 0.9931; 0.8516 0.9174 0.9565"}}, "run_times": ["one phase's search with PET-MAD, and its r²SCAN+rVV10 relaxations in our DFT code, 2 runs (96 atoms): 244 to 362 s each on 4 vCPUs (AMD EPYC).", "one phase's r²SCAN+rVV10 relaxations in our DFT code as a clamped film, with starts and steps from PET-MAD (96 atoms): 162 s on 8 vCPUs (AMD EPYC).", "one route's r²SCAN+rVV10 relaxations and elastic bands in our DFT code, with starts and steps from PET-MAD (96 atoms): 2,186 s on 8 vCPUs (Intel Xeon).", "r²SCAN+rVV10 single points in our DFT code, with a search for lower electronic states and Bader charges (96 atoms): 1,163 s on 8 vCPUs (Intel Xeon).", "the phases, bands and saddle relaxed again in r²SCAN, in our DFT code, with steps from PET-MAD (96 atoms): 913 s on 8 vCPUs (Intel Xeon).", "r²SCAN single points in our DFT code, with a search for lower electronic states (96 atoms): 646 s on 8 vCPUs (Intel Xeon).", "the phases, bands and saddle relaxed again in PBEsol, in our DFT code, with steps from PET-MAD (96 atoms): 900 s on 8 vCPUs (AMD EPYC).", "PBEsol single points in our DFT code, with a search for lower electronic states (96 atoms): 97 s on 8 vCPUs (Intel Xeon).", "the phases, bands and saddle relaxed again in LDA, in our DFT code, with steps from PET-MAD (96 atoms): 973 s on 8 vCPUs (Intel Xeon).", "LDA single points in our DFT code, with a search for lower electronic states (96 atoms): 78 s on 8 vCPUs (Intel Xeon).", "HSE06 single points in our DFT code, with a search for lower electronic states (96 atoms): 3,765 s on 16 vCPUs (Intel Xeon)."]}